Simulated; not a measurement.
{"formula": "AlOCl", "space_group": "Pmmn", "property": "relaxed structure and ground state", "method": {"name": "optB88-vdW", "program": "VASP 6.6.1", "in_general": "The crystal is relaxed with density functional theory in VASP, a plane-wave PAW code, using optB88-vdW, a nonlocal van der Waals functional, with spin. DFT starts from a learned potential's guess (PET-MAD or PET-OMat) where that lies near the starting structure, and from the starting structure too where the guess goes far. A few collinear magnetic orders are tried wherever a moment survives, and the relaxation keeps the starting symmetry unless such an order lowers it. All this is at 0 K, for perfectly ordered crystals, without zero-point energy, spin–orbit coupling or a Hubbard U. VASP gives the energies, forces and stresses, and our own optimiser moves the atoms and the cell, with the stress corrected for the finite cutoff."}, "values": {"volume_Å3_per_atom": 15.01, "density_g_per_cm3": 2.89, "formation_energy_eV_per_atom": -2.655, "band_gap_eV": 5.66, "least_direct_gap_eV": 5.94, "magnetic_order": "none"}, "structure": {"origin_choice": 2, "cell": {"a": 3.169, "b": 3.635, "c": 7.817}, "sites": [["Al", "2a", 0.25, 0.25, 0.1068], ["O", "2b", 0.25, 0.75, 0.0496], ["Cl", "2b", 0.25, 0.75, 0.6781]], "relaxed_in": "optB88-vdW", "starting_structure": "a calculated one from the Materials Project", "before_relaxation": {"space_group": "Pmmn", "origin_choice": 2, "cell": {"a": 3.141, "b": 3.619, "c": 7.926}, "sites": [["Al", "2a", 0.25, 0.25, 0.1036], ["O", "2b", 0.25, 0.75, 0.0486], ["Cl", "2b", 0.25, 0.75, 0.6856]]}}, "notes_on_the_results": {"notes": ["Relaxed AlOCl: space group Pmmn, 6 atoms in the primitive cell, 15.01 Å³ per atom, 2.89 g/cm³", "Neighbours: Al has 4 O (2 at 1.87 and 2 at 2.00 Å) and 2 Cl at 2.31 Å [AlO₄Cl₂ octahedron, angles 82 to 105°]. O has 4 Al (2 at 1.87 and 2 at 2.00 Å). Cl has 2 Al at 2.31 Å (87° apart). The shortest Al–Al distance is 2.93 Å.", "The strongest bonds, judged by their lengths, form layers, and the shortest contact between those is Cl–Cl at 3.68 Å.", "Formation energy: −2.655 eV per atom, from fcc Al (space group Fm-3m), O₂ molecules and Cl₂ molecules.", "Magnetism: no moments survive from a start with parallel spins.", "Band gap (optB88-vdW): 5.66 eV, indirect, from a point near k = (0.41, 0, 0.5) to Γ. The least direct gap is 5.94 eV, at Γ. Here k is in the reciprocal axes of the conventional cell."]}, "run_times": {"this_calculation": ["VASP, optB88-vdW single point (6 atoms, 60 k-points, spin-polarised, light settings): 20 s on 16 vCPUs (AMD EPYC).", "The learned potential PET-OMat, finite-difference Hessian to precondition DFT's relaxation, 2 runs (6 atoms): 8 to 20 s each on 4 vCPUs.", "VASP, optB88-vdW relaxation, 2 runs (6 atoms): 50 s (60 k-points, 5 steps) and 70 s (216 k-points, 3 steps) on 16 vCPUs (AMD EPYC).", "VASP, optB88-vdW single point with band energies (6 atoms, 100 k-points, bands at 146 k-points): 39 s on 16 vCPUs (AMD EPYC).", "Together these used 50 vCPU-minutes."]}}